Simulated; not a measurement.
{"property": "XPS core-level shifts at a defect", "host": "α-quartz SiO₂", "formula": "SiO2", "space_group": "P3_221", "defect": "C on a site of O", "symbol": "C_O(+2)", "charge": 2, "series": ["Core-level shifts of the host's atoms around a guest on a site of O in α-quartz SiO₂"], "method": "Every value is calculated by DFT, and not measured, in the plane-wave PAW program VASP 6.6.1. The cell has 144 sites, on a lattice from r²SCAN in our DFT code, with one mean-value k-point, a cutoff of 410 eV and the PAW files C, O and Si_GW. The start is the lowest state of this charge in an earlier search of many sites, shapes and spins, in r²SCAN and HSE06. Its relaxation is in the meta-GGA r²SCAN, as a closed shell. That state's bonds, charges and core levels are used to choose at most three atoms, within 5.5 Å of the defect. On that structure, r²SCAN, the screened hybrid HSE06 and the GGA PBEsol give each one's binding energy as the difference of two total energies (ΔSCF), without and with a whole core hole. Its electron leaves the cell, the valence electrons relax, and the atoms and the other core electrons are held. The hole has no spin, and there is no spin–orbit coupling. Such an energy holds a constant of the PAW file, so only its shift is given, from a reference in the same supercell. Our own code aligns each cell with the perfect one by its far atoms' core levels, and takes out the potential of a charged defect's images, as Kumagai and Oba's point charges (Phys. Rev. B 89, 195205) in the crystal's calculated static permittivity. Bader charges are from critic2, with the smooth valence density summed in the whole density's basins, so they can differ from all-electron ones. The warm-ups start from neutral atoms' density, which in a charged cell draws a harmless warning from VASP's mixer (BRMIX).", "definitions": "A positive shift is to a higher binding energy. It's that between two peaks of one sample, with one Fermi level, in the limit of few defects. A defect that moves the Fermi level also moves all the peaks together, which isn't counted. A charged defect's own potential is counted, with no screening by free carriers or by a nearby defect of the other sign. The initial-state part is from the Kohn–Sham core level in the ground state, and the screening part is the rest, which is negative where the electrons screen the hole better than at the reference. The final state is the one that an SCF with a closed shell reached, and there are no satellites, widths or intensities. Few atoms lie beside a dilute defect, so a shift doesn't show that its peak could be seen. A small v is a vacancy.", "lab_check": "This method missed its lab check, whose mark was a mean miss of 25%. On 36 shifts of a host's atom with one or two known bonds changed, r²SCAN's mean miss was 0.63 eV, or 56% of the measured shifts' mean size (59% in HSE06 and 52% in PBEsol). Of the 34 that were measured at 0.3 eV or more, it gave 33 the right sign and 1 almost no shift, but it gave the smaller shift of Si–H in silicon the wrong sign. All are lines of O, C, Si, Ge or As, so no metal's line was checked, and none was measured at a lone defect in a bulk crystal. They are of the same bond at a surface, at an interface or in a film, where its strain, screening and charge differ. Our shift was too large in 13 of the 14 where our defect was charged (mostly O–H), and too small in 15 of the 22 where it was neutral. On 6 shifts between two forms of a guest, mostly in heavily doped or implanted samples, r²SCAN's mean miss was 2.55 eV (89%), with every sign right. Most of that miss is from two shifts in SiO₂ between forms of opposite charge, which it made about 2.5 times too large.", "known_error": "In our tests in r²SCAN, a cell about twice as large moved 35 shifts at 16 charged defects by a mean 0.02 eV (1.5% of their mean size) and at most 0.08, and 12 shifts at 6 neutral ones by a mean 0.04 eV (6%) and at most 0.15, at a deep defect in silicon. A cutoff of 600 eV with harder PAW files for the light elements moved 20 shifts by a mean 0.01 eV (0.7%). Like atoms' core levels in the perfect cells differ by up to 0.04 eV, and mostly by under 0.01, so a shift of under 0.1 eV means little. Searching 61 defects again, with three times the random moves, found a lower state at 7 of their 183 stable charges (4%).", "notes": ["In our tests on a few gas molecules, the frozen core of this PAW file for Si made Si 2p shifts about 10% larger than all-electron ΔSCF's in PySCF with bonds to F or Cl, and about 20% with bonds to O."], "lines": [{"line": "C 1s", "atom": "C2", "which": "the defect's own C", "neighbours_in_r²SCAN": "1 O at 1.28 Å and 2 Si at 1.93 to 1.95 Å", "Bader_charge_in_r²SCAN_e": -0.18, "against": "the line of C_Si(0) in the same crystal", "no_value": {"r²SCAN": "With the core hole, the electrons didn't pass our tests of convergence."}}, {"line": "Si 2p", "atom": "Si1", "which": "part of the defect itself, on no site of Si's own or sharing one", "neighbours_in_r²SCAN": "3 O at 1.57 to 1.78 Å and 1 C at 1.93 Å", "Bader_charge_in_r²SCAN_e": 3.06, "against": "the line of Si in the perfect crystal", "shift_eV": {"r²SCAN": 2.24, "HSE06": 2.39, "PBEsol": 2.18}, "agreement_between_methods": "The three methods agree on the sign. They span 0.21 eV, or 9% of their mean size.", "parts_in_r²SCAN_eV": {"initial_state": 2.76, "screening": -0.52}, "alignment_and_images_included_in_r²SCAN_eV": 1.44, "reference_sites_in_r²SCAN": [{"neighbours": "4 O at 1.61 to 1.62 Å", "Bader_charge_e": 3.23}]}, {"line": "O 1s", "atom": "O3", "which": "the O whose bonds the defect changes most, or one of several such, which is on or near a site of its own, 1.2 Å from the nearest part of the defect", "neighbours_in_r²SCAN": "1 C at 1.28 Å and 1 Si at 1.79 Å", "Bader_charge_in_r²SCAN_e": -1.27, "against": "the line of O in the perfect crystal", "note": "With the hole the lowest empty level lies only 0.03 eV in r²SCAN and 0.03 eV in PBEsol above the highest filled one, at this k-point, and the far atoms feel only part of the charge that they do of a hole in the perfect crystal (69% in r²SCAN and 54% in PBEsol). So some charge may have fallen towards that hole, or another final state may lie close by, and this shift is less sure.", "shift_eV": {"r²SCAN": 3.9, "HSE06": 4.17, "PBEsol": 3.75}, "agreement_between_methods": "The three methods agree on the sign. They span 0.42 eV, or 11% of their mean size.", "parts_in_r²SCAN_eV": {"initial_state": 4.79, "screening": -0.89}, "alignment_and_images_included_in_r²SCAN_eV": 1.43, "reference_sites_in_r²SCAN": [{"neighbours": "2 Si at 1.61 to 1.62 Å", "Bader_charge_e": -1.62}]}], "structure_in_r²SCAN": {"shape": "One Si lies between the sites, with 3 O at 1.57 to 1.78 Å and 1 C at 1.93 Å. One C lies 0.51 Å from a 2-fold site of O, with 1 O at 1.28 Å and 2 Si at 1.93 to 1.95 Å. A 4-fold site of Si is empty, 1.41 Å from the Si and 1.22 Å from the C. Those two atoms are 1.93 Å apart.", "largest_force_eV_per_Å": 0.02, "triplet_above_the_closed_shell_at_this_structure_and_k_point_eV": 1.81, "nearest_and_most_shifted_atoms": {"columns": "atom, x, y and z (Å from the defect's middle), Bader charge (e), and initial-state shift (eV; C 1s, O 1s and Si 2p) from its own site in the perfect crystal, or for one of the defect's own atoms from its reference", "rows": ["Si1 0.955 -0.141 -0.413 +3.06 +2.76", "C2 -0.803 0.537 -0.013 -0.18 -1.21", "O3 -1.164 -0.104 1.032 -1.27 +4.79", "O4 1.729 -0.167 0.952 -1.61 +2.26", "O5 0.314 -1.481 -1.001 -1.58 +2.32", "O6 2.139 0.326 -1.662 -1.65 +4.35", "Si7 -1.797 1.565 -1.334 +3.14 +1.82", "O8 -2.681 0.428 -2.025 -1.59 +1.82", "O9 -0.652 2.128 -2.339 -1.61 +1.96", "Si10 -2.649 -0.354 2.008 +3.22 +2.39", "Si11 1.081 -2.826 -1.537 +3.22 +1.69", "O12 -2.647 2.716 -0.640 -1.61 +1.75", "Si13 3.302 1.601 -1.208 +3.21 +2.46", "O14 -3.685 -0.016 0.864 -1.60 +1.74", "O15 2.293 2.636 -0.516 -1.61 +2.01", "Si16 2.292 -0.678 -3.174 +3.21 +2.49"]}, "references": {"C_Si(0)": "One C lies on a 4-fold site of Si, with 4 O at 1.39 to 1.40 Å."}, "primitive_cell_Å": ["4.9192 0.0000 0.0000", "-2.4596 4.2602 0.0000", "0.0000 0.0000 5.4160"], "supercell_matrix": [[-2, 1, 0], [-2, -3, 0], [2, 1, 2]], "nearest_image_Å": 13}, "run_times": ["r²SCAN relaxation in VASP, with core levels and a triplet's single point, 2 runs (144 atoms): 675 to 1,153 s each on 16 vCPUs (AMD EPYC).", "r²SCAN relaxation of the perfect cell in VASP, with core levels and Bader charges (144 atoms): 271 s on 16 vCPUs (Intel Xeon).", "r²SCAN single point in VASP, and its Bader charges in critic2, 3 runs (144 atoms): 157 to 196 s each on 16 vCPUs (AMD EPYC).", "r²SCAN single points without a core hole and with each, in VASP, from a semilocal warm-up, 4 runs (144 atoms): 248 to 2,306 s each on 16 vCPUs (AMD EPYC, Intel Xeon).", "HSE06 single point without a core hole, in VASP, from a semilocal warm-up, 2 runs (144 atoms): 608 to 1,209 s each on 16 vCPUs (AMD EPYC).", "HSE06 single point with a core hole, in VASP, from a semilocal warm-up, 4 runs (144 atoms): 678 to 1,044 s each on 16 vCPUs (AMD EPYC).", "PBEsol single points without a core hole and with each, in VASP, from a semilocal warm-up, 3 runs (144 atoms): 152 to 620 s each on 16 vCPUs (AMD EPYC).", "PBEsol single point without a core hole, in VASP, from a semilocal warm-up (144 atoms): 74 s on 16 vCPUs (Intel Xeon)."]}